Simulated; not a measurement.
{"formula": "C14H7NaO8", "space_group": "P-1", "property": "orbital make-up of the electronic states", "method": {"name": "r²SCAN+rVV10, with Löwdin's projections of the states", "program": "our DFT code", "known_error": "In our tests on 61 crystals, our DFT code and VASP agreed within 0.05 eV on a centre and 1 point on a share nine times in ten, but another choice of orbitals often changes a share by 10 to 60% of itself, and typically moves a centre by 0.1 eV, or by 0.3 for an early metal's d and 0.7 for a metal's p."}, "notes": ["Our DFT code projects the states on free atoms' orbitals, made orthogonal by Löwdin's method, and our own script averages over energy, so counts and shares are approximate.", "A shell's centre is the mean energy of the middle 80% of its filled states, over all its element's atoms, and its marks are the means around their 10% and 90% points. Its count includes its share of the bonds, so a formally empty shell has one too.", "What a shell has below the lowest energy that is counted, as in the 2s bands of N, O and F, is left out, so its count can be short.", "Energies are from the valence-band top, and states are counted down to −12 eV. A shell may have gaps between its marks, so its centre is a mean and needn't be a level. Weight in a distant band can pull a mark far out, and the centre too.", "The shares of the highest filled and the lowest empty state are means over any states that are degenerate with them. Those within 0.3 eV can differ, since a flatter band nearby can outweigh that state.", "The rest of the states lies in shells that aren't named, such as most elements' outer s, or in no orbital, as between the atoms. Most metals' empty p shells aren't projected on, so their neighbours' counts and shares take in part of that weight.", "The remaining notes are on the crystal's structure and ground state.", "The gap in r²SCAN+rVV10 is typically 20 to 30% too narrow, by our tests."], "caution": "The crystal's structure or ground state is in some doubt; see the notes after the results.", "structure": {"cell": {"a": 7.838, "b": 9.199, "c": 9.199, "alpha": 97.91, "beta": 106.5, "gamma": 111.55}, "sites": [["Na", "2i", 0.2436, 0.0207, 0.0942], ["H", "2i", 0.1028, 0.0754, 0.8061], ["H", "2i", 0.1282, 0.2246, 0.9328], ["H", "2i", 0.1396, 0.6761, 0.1676], ["H", "2i", 0.1647, 0.8883, 0.3841], ["H", "2i", 0.335, 0.2499, 0.6755], ["H", "2i", 0.3668, 0.4597, 0.8961], ["H", "2i", 0.5178, 0.8738, 0.1037], ["C", "2i", 0.2035, 0.4179, 0.1954], ["C", "2i", 0.174, 0.666, 0.2875], ["C", "2i", 0.2067, 0.5346, 0.3207], ["C", "2i", 0.1874, 0.7838, 0.4085], ["C", "2i", 0.2456, 0.5149, 0.4747], ["C", "2i", 0.2714, 0.2604, 0.3801], ["C", "2i", 0.2746, 0.3779, 0.5055], ["C", "2i", 0.2394, 0.7748, 0.5624], ["C", "2i", 0.2627, 0.6365, 0.6001], ["C", "2i", 0.3164, 0.3574, 0.6555], ["C", "2i", 0.3071, 0.6118, 0.7533], ["C", "2i", 0.3334, 0.4752, 0.7784], ["C", "2i", 0.2815, 0.9244, 0.6819], ["C", "2i", 0.3291, 0.7296, 0.8954], ["O", "2i", 0.0603, 0.1073, 0.8912], ["O", "2i", 0.1507, -0.0281, 0.6678], ["O", "2i", 0.1993, 0.7702, 0.9044], ["O", "2i", 0.1854, 0.4284, 0.0626], ["O", "2i", 0.2311, 0.2857, 0.2314], ["O", "2i", 0.3095, 0.1463, 0.3926], ["O", "2i", 0.457, -0.004, 0.7845], ["O", "2i", 0.5012, 0.7809, 1.0075]], "relaxed_in": "r²SCAN+rVV10", "starting_structure": "a measured one from the Crystallography Open Database"}, "values": {"filled_shells": {"H 1s": {"electrons_per_atom": 0.6, "centre_eV": -6.17, "lower_mark_eV": -9.8, "upper_mark_eV": -3.2}, "C 2p": {"electrons_per_atom": 2.5, "centre_eV": -5.19, "lower_mark_eV": -9.8, "upper_mark_eV": -1.3}, "O 2p": {"electrons_per_atom": 4.6, "centre_eV": -3.72, "lower_mark_eV": -7.6, "upper_mark_eV": -1.1}}, "shares_within_0.3_eV_of_the_valence_band_top_percent": {"C 2p": 60, "O 2p": 39, "the rest": 1}, "shares_within_0.3_eV_of_the_conduction_band_bottom_percent": {"C 2p": 80, "O 2p": 17, "the rest": 2}, "shares_of_the_highest_filled_state_percent": {"C 2p": 74, "O 2p": 25, "the rest": 1}, "shares_of_the_lowest_empty_state_percent": {"C 2p": 82, "O 2p": 15, "the rest": 2}}, "ground_state": {"method": "r²SCAN+rVV10", "program": "our DFT code", "energy_above_hull_meV_per_atom": 170, "magnetic_order": "none"}, "notes_on_the_results": {"notes": ["The remaining notes are on the crystal's structure and ground state.", "The crystal's relaxation moved far from the starting structure.", "Its volume ends 7% smaller than in the measured structure from which it began. The calculation leaves out thermal and zero-point expansion."]}, "run_times": {"this_property": ["Our DFT code, r²SCAN+rVV10 single point with density of states (60 atoms, 36 k-points, 392-point k-mesh for the density of states): 2.6 min on 16 vCPUs (AMD EPYC)."]}}